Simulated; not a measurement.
{"formula": "Bi2ScIrO8", "space_group": "Cmmm", "property": "Bader charges", "method": {"name": "r²SCAN, with Bader's analysis of the density", "program": "our DFT code", "known_error": "In our tests on over 100 crystals, our DFT code's and VASP's mean charges of an element differed by 0.01 e in the median, and by about 0.3 e at most, in perchlorates, where our DFT code's match a calculation with all the electrons."}, "notes": ["Sites are numbered by element in the order of the structure's list, and are given only where an element's atoms differ by 0.05 e or more.", "A Bader charge is not an oxidation state: in a salt it's usually smaller, and in an alloy it also counts how the atoms share the space.", "Our own script averages the atoms' charges, and gives any maximum of the density on a bond between two like atoms of a non-metal or metalloid to those atoms.", "Electrons between the atoms, as in an electride, count as an atom's unless the density has a maximum there.", "The values leave out spin–orbit coupling.", "The remaining notes are on the crystal's structure and ground state.", "Without a U, r²SCAN can turn an insulating oxide or halide with moments into a metal.", "The magnetic orders were compared without spin–orbit coupling, which is strong on Ir, and can change which is lowest.", "r²SCAN can give a metal moments that are too large, or that the real one lacks, and can choose the wrong order."], "caution": "The crystal's structure or ground state is in some doubt; see the notes after the results.", "structure": {"cell": {"a": 6.87, "b": 6.868, "c": 6.698}, "sites": [["Bi", "4k", 0, 0, 0.2505], ["Sc", "2b", 0.5, 0, 0], ["Ir", "2c", 0.5, 0, 0.5], ["O", "4g", 0.1959, 0, 0], ["O", "4h", 0.222, 0, 0.5], ["O", "8n", 0, 0.3198, 0.2624]], "relaxed_in": "r²SCAN", "starting_structure": "a calculated one from the Alexandria database"}, "values": {"mean_charges_e": {"Bi": 2.31, "Sc": 2.15, "Ir": 2.03, "O": -1.1}, "charges_of_unlike_sites_e": {"O1": -1.2, "O2": -1.0, "O3": -1.1}, "mean_basin_volumes_Å3": {"Bi": 14.7, "Sc": 8.8, "Ir": 12.0, "O": 13.5}}, "ground_state": {"method": "r²SCAN", "program": "our DFT code", "energy_above_hull_meV_per_atom": 102, "magnetic_order": "ferromagnetic", "kind_of_order_is_decided_in_this_method": false}, "notes_on_the_results": {"notes": ["The remaining notes are on the crystal's structure and ground state.", "The magnetic order is undecided, since the lowest states are too close to rank with confidence.", "Spin–orbit coupling takes the ground state's density of states at the Fermi level from 0.25 to 0.31 per eV per atom."]}, "run_times": {"this_property": ["Our DFT code, r²SCAN single point with Bader charges (12 atoms, 576 k-points, spin-polarised): 30 s on 16 vCPUs (AMD EPYC)."]}}